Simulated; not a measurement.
{"formula": "Ba2Cu3Zn", "space_group": "Fmmm", "property": "Bader charges", "method": {"name": "r²SCAN, with Bader's analysis of the density", "program": "our DFT code", "known_error": "In our tests on over 100 crystals, our DFT code's and VASP's mean charges of an element differed by 0.01 e in the median, and by about 0.3 e at most, in perchlorates, where our DFT code's match a calculation with all the electrons."}, "notes": ["A Bader charge is not an oxidation state: in a salt it's usually smaller, and in an alloy it also counts how the atoms share the space.", "Our own script averages the atoms' charges, and gives any maximum of the density on a bond between two like atoms of a non-metal or metalloid to those atoms.", "Electrons between the atoms, as in an electride, count as an atom's unless the density has a maximum there."], "structure": {"cell": {"a": 8.82, "b": 9.116, "c": 15.217}, "sites": [["Ba", "8f", 0.25, 0.25, 0.25], ["Ba", "8h", 0, 0.247, 0], ["Cu", "8i", 0, 0, 0.1647], ["Cu", "16n", 0.2479, 0, 0.0826], ["Zn", "8i", 0, 0, 0.3341]], "relaxed_in": "r²SCAN", "starting_structure": "a calculated one from the Alexandria database"}, "values": {"mean_charges_e": {"Ba": 1.16, "Cu": -0.63, "Zn": -0.44}, "mean_basin_volumes_Å3": {"Ba": 28.7, "Cu": 23.8, "Zn": 24.2}}, "ground_state": {"method": "r²SCAN", "program": "our DFT code", "energy_above_hull_meV_per_atom": 66, "magnetic_order": "none"}, "run_times": {"this_property": ["Our DFT code, r²SCAN single point with Bader charges (12 atoms, 288 k-points): 34 s on 16 vCPUs (Intel Xeon)."]}}